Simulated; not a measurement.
{"material": "amorphous Si₇₅P₁₇Mg₈ oxide", "family": "silicate glasses and oxynitrides", "design": {"base": "Si", "second": "P", "second_percent": 17, "third": "Mg", "third_percent": 8, "fourth": null, "fourth_percent": 0, "nitrogen": 0}, "nominal_atomic_percent": {"Mg": 2.66, "O": 66.72, "P": 5.66, "Si": 24.96}, "method": "One cell of this glass, which learned potentials quenched from the melt and DFT then relaxed. One cell's values scatter about the glass's. Springs kept the hot anions from pairing. So fast a quench leaves more disorder than a real glass has, and the composition may really crystallise or unmix. VASP then calculated the cells in r²SCAN+rVV10 at one k-point, without spin. A cell counts as relaxed if no force is over 0.15 eV/Å. A learned potential proposes how the ions follow a strain or a field, and directions in which it slides are pinned. That can leave one cell's modulus a fifth too high. The moduli are Voigt's averages, an upper bound. Neighbours are counted within 1.32 times the cation's usual distance to its three nearest anions, and their means are over the cations. The mean bond length averages each kind of bond's median. The formation energy is from the elements' crystals and molecules, whose runs had their own cutoff and k-meshes, with no correction. The electrons' responses are plain r²SCAN's. The spectrum is of independent electrons on a finer mesh, with the empty bands raised by HSE06's shift. Tauc's line is fitted where α is 30,000 to 200,000 per cm, and no gap is given where it ends well below the cells' lowest transitions. The index is at 633 nm, from ε∞ in a finite field, with that spectrum's dispersion.", "check_against_measurements": {"summary": "Against measurements on dense films and bulk glasses of oxides and oxynitrides, this method's mean error, and its root-mean-square error in a change, were: density 1% low and 5% (45 cases); Young's modulus 18% low and 21% (29 cases); index 1% high and 3% (34 cases); dielectric constant κ 3% low and 37% (76 cases); Tauc gap 13% low and 23% (31 cases, and 1 with no value). Over amorphous materials of all sorts, they were 1% high and 2% for 50 bond lengths, and 1% high and 13% for 53 coordination numbers. No formation energy or thermal conductivity was compared.", "properties": {"density": {"bar": "met", "least_change_taken_as_resolved": "12%"}, "Young's modulus": {"bar": "missed, with an error in a change of 21% (23% among films), against a bar of 11% and 64% for predicting no change", "least_change_taken_as_resolved": "26%"}, "refractive index": {"bar": "missed, with an error in a change of 4.1% among films, against a bar of 3.5% and 19% for predicting no change", "least_change_taken_as_resolved": "7%"}, "dielectric constant κ": {"bar": "missed, with an error in a change of 37% (45% among films), against a bar of 15% and 90% for predicting no change", "least_change_taken_as_resolved": "57%"}, "Tauc gap": {"bar": "missed, with an error in a change of 23%, against a bar of 9% and 39% for predicting no change", "least_change_taken_as_resolved": "26%"}, "mean bond length": {"bar": "missed, with an error in a change of 2.7% among films, against a bar of 2% and 22% for predicting no change", "least_change_taken_as_resolved": "4%"}, "mean coordination number": {"bar": "missed, with an error in a change of 13% (15% among films), against a bar of 10% and 69% for predicting no change", "least_change_taken_as_resolved": "17%"}}}, "atoms_in_the_cell": {"Mg": 2, "O": 67, "P": 6, "Si": 25}, "density_g_per_cm3": 2.379, "youngs_modulus_gpa": 63.563, "mean_coordination": 4.03, "mean_bond_length_angstrom": 1.631, "formation_energy_ev_per_atom": -2.834, "static_dielectric_constant": 4.286, "refractive_index": 1.495, "tauc_gap_ev": 7.643, "bulk_modulus_gpa": 39.495, "shear_modulus_gpa": 25.802, "electronic_dielectric_constant": 2.212, "hse06_gap_between_levels_at_gamma_ev": 6.232, "failures": [], "structure_from_the_learned_potential": {"cubic_cell_side_angstrom": 11.181, "positions_angstrom": {"Mg": [[3.772, 7.798, 6.392], [0.368, 2.116, 11.171]], "O": [[10.938, 4.475, 2.969], [8.031, 1.461, 3.008], [1.522, 5.743, 6.215], [4.205, 10.396, 1.11], [3.41, 4.379, 8.334], [9.176, 1.612, 5.344], [6.98, 3.927, 0.593], [2.324, 8.432, 1.523], [5.566, 7.006, 6.314], [7.614, 5.473, 8.282], [3.107, 2.478, 6.8], [4.955, 9.055, 8.577], [4.369, 3.741, 0.546], [8.254, 3.602, 6.707], [10.302, 5.903, 6.414], [9.288, 10.2, 10.817], [0.59, 10.55, 9.568], [6.918, 8.385, 4.693], [3.399, 9.613, 6.553], [8.052, 7.919, 8.846], [3.455, 6.997, 8.531], [0.179, 6.741, 1.816], [7.633, 1.244, 7.433], [2.882, 5.596, 10.602], [8.063, 6.081, 10.603], [3.801, 4.682, 5.862], [7.4, 9.925, 6.795], [6.601, 2.018, 5.084], [6.432, 6.339, 1.411], [1.881, 4.316, 1.375], [7.789, 6.171, 5.432], [0.14, 9.262, 2.639], [5.74, 0.365, 2.961], [1.883, 1.682, 10.182], [9.846, 6.668, 3.921], [1.341, 1.48, 5.153], [6.847, 10.447, 0.73], [4.823, 8.214, 2.309], [9.257, 8.305, 5.841], [8.243, 3.201, 9.438], [2.174, 4.603, 4.027], [1.276, 2.381, 2.865], [5.894, 6.716, 9.542], [0.647, 3.506, 6.739], [10.16, 4.472, 8.36], [10.205, 1.552, 9.69], [5.879, 3.008, 2.712], [4.162, 8.113, 10.916], [8.108, 1.362, 11.044], [1.798, 0.052, 3.139], [8.882, 5.527, 1.777], [7.171, 10.735, 9.323], [9.854, 3.15, 0.304], [1.136, 1.016, 7.678], [3.087, 10.895, 8.902], [3.171, 6.818, 4.763], [5.541, 1.502, 0.6], [5.283, 0.141, 7.514], [0.132, 8.692, 0.097], [5.804, 6.301, 3.908], [1.103, 5.619, 8.587], [0.202, 0.078, 0.902], [3.915, 5.833, 1.964], [5.46, 3.379, 7.259], [3.543, 1.795, 3.883], [10.449, 0.52, 3.301], [8.486, 10.42, 4.409]], "P": [[2.613, 5.509, 5.209], [6.479, 6.956, 5.146], [9.145, 2.349, 10.399], [2.139, 1.425, 3.814], [4.051, 3.669, 7.099], [7.459, 6.664, 9.272]], "Si": [[7.863, 10.945, 10.742], [4.645, 7.762, 9.432], [2.635, 5.639, 9.01], [7.6, 5.402, 0.819], [6.482, 1.721, 3.498], [1.694, 0.511, 9.133], [6.847, 11.078, 7.791], [4.088, 10.264, 7.813], [0.185, 4.993, 7.328], [5.708, 3.031, 1.091], [3.848, 8.823, 1.154], [1.493, 2.154, 6.647], [0.331, 10.85, 2.496], [7.852, 2.157, 6.142], [9.042, 0.709, 4.017], [1.267, 4.001, 2.824], [3.292, 4.884, 0.804], [10.216, 5.874, 2.583], [8.609, 4.177, 8.17], [9.37, 6.74, 5.455], [8.05, 9.323, 5.484], [5.23, 6.665, 2.411], [0.722, 8.226, 1.515], [10.894, 10.196, 10.838], [5.57, 0.064, 1.368]]}}, "structure_relaxed_by_dft": {"cubic_cell_side_angstrom": 11.193, "positions_angstrom": {"Mg": [[3.783, 7.83, 6.388], [0.342, 2.091, 11.175]], "O": [[10.95, 4.471, 2.976], [8.036, 1.471, 3.0], [1.528, 5.728, 6.232], [4.205, 10.407, 1.1], [3.408, 4.384, 8.345], [9.182, 1.628, 5.339], [6.994, 3.925, 0.587], [2.334, 8.433, 1.512], [5.571, 7.022, 6.316], [7.631, 5.497, 8.282], [3.111, 2.479, 6.831], [4.953, 9.066, 8.579], [4.379, 3.753, 0.538], [8.243, 3.612, 6.71], [10.321, 5.918, 6.41], [9.296, 10.217, 10.838], [0.592, 10.562, 9.591], [6.926, 8.391, 4.694], [3.408, 9.646, 6.554], [8.049, 7.938, 8.868], [3.457, 7.003, 8.537], [0.196, 6.74, 1.83], [7.647, 1.238, 7.429], [2.884, 5.602, 10.618], [8.055, 6.085, 10.603], [3.798, 4.668, 5.881], [7.382, 9.929, 6.794], [6.606, 2.013, 5.083], [6.447, 6.338, 1.415], [1.897, 4.325, 1.398], [7.796, 6.186, 5.439], [0.154, 9.265, 2.649], [5.747, 0.365, 2.955], [1.873, 1.687, 10.2], [9.849, 6.665, 3.918], [1.361, 1.475, 5.168], [6.85, 10.462, 0.723], [4.841, 8.224, 2.303], [9.262, 8.319, 5.84], [8.25, 3.214, 9.438], [2.176, 4.609, 4.049], [1.296, 2.388, 2.895], [5.899, 6.724, 9.535], [0.647, 3.5, 6.747], [10.166, 4.483, 8.349], [10.197, 1.55, 9.683], [5.877, 3.014, 2.707], [4.179, 8.116, 10.925], [8.105, 1.37, 11.031], [1.796, 0.058, 3.15], [8.908, 5.53, 1.755], [7.185, 10.741, 9.325], [9.851, 3.145, 0.288], [1.14, 1.01, 7.694], [3.087, 10.903, 8.923], [3.177, 6.815, 4.794], [5.535, 1.505, 0.597], [5.286, 0.154, 7.545], [0.128, 8.695, 0.108], [5.817, 6.314, 3.914], [1.103, 5.618, 8.599], [0.2, 0.068, 0.91], [3.927, 5.842, 1.971], [5.46, 3.378, 7.28], [3.559, 1.77, 3.898], [10.457, 0.517, 3.306], [8.479, 10.445, 4.415]], "P": [[2.621, 5.505, 5.23], [6.488, 6.966, 5.153], [9.143, 2.354, 10.392], [2.152, 1.423, 3.829], [4.054, 3.669, 7.121], [7.461, 6.677, 9.279]], "Si": [[7.867, 10.958, 10.747], [4.648, 7.77, 9.433], [2.637, 5.647, 9.025], [7.614, 5.402, 0.814], [6.482, 1.726, 3.493], [1.697, 0.511, 9.152], [6.853, 11.089, 7.795], [4.089, 10.286, 7.825], [0.194, 5.003, 7.325], [5.715, 3.038, 1.083], [3.859, 8.829, 1.15], [1.498, 2.15, 6.663], [0.332, 10.857, 2.51], [7.853, 2.162, 6.143], [9.045, 0.718, 4.015], [1.274, 4.008, 2.842], [3.3, 4.893, 0.811], [10.232, 5.871, 2.582], [8.613, 4.19, 8.167], [9.383, 6.753, 5.454], [8.052, 9.339, 5.486], [5.246, 6.673, 2.415], [0.731, 8.226, 1.523], [10.902, 10.197, 10.856], [5.57, 0.066, 1.363]]}}, "run_times": ["melt and quench on the learned potential PET-MAD-S 1.6 (with VASP's single points, to correct its pressure), 6 runs (98 to 103 atoms): 6,789 to 12,955 s each on 4 vCPUs (AMD EPYC, Intel Xeon).", "r²SCAN+rVV10 relaxation in VASP, 6 runs (98 to 103 atoms): 266 to 1,296 s each on 16 vCPUs (AMD EPYC, Intel Xeon).", "r²SCAN response to a field in VASP, 4 runs (100 to 103 atoms): 1,194 to 1,689 s each on 16 vCPUs (AMD EPYC).", "r²SCAN response to a field in VASP (again, by damped steps, as the Born charges had missed their sum rule), with no result: 1,360 s on 16 vCPUs (Intel Xeon).", "r²SCAN+rVV10 force constants in VASP, 4 runs (100 to 103 atoms): 458 to 960 s each on 16 vCPUs (AMD EPYC, Intel Xeon).", "r²SCAN+rVV10 elastic constants in VASP, 6 runs (98 to 103 atoms): 884 to 1,568 s each on 16 vCPUs (AMD EPYC, Intel Xeon).", "HSE06 levels in VASP, 4 runs (100 to 103 atoms): 118 to 219 s each on 16 vCPUs (AMD EPYC, Intel Xeon).", "r²SCAN optical spectrum in VASP, 4 runs (100 to 103 atoms): 468 to 680 s each on 16 vCPUs (AMD EPYC, Intel Xeon).", "r²SCAN response to a field in VASP (again, by damped steps, as the Born charges had missed their sum rule), 3 runs (100 to 103 atoms): 1,086 to 2,428 s each on 16 vCPUs (AMD EPYC, Intel Xeon)."]}